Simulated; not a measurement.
{"formula": "YBiO4", "space_group": "P2_1/c", "property": "Seebeck coefficient against doping and temperature", "of": {"carriers": "electrons"}, "method": {"name": "Boltzmann equation at a constant relaxation time, on HSE06's bands with spin–orbit coupling, as our own script fitted them to its levels and r²SCAN's", "program": "The DFT code and BoltzTraP2 26.3.1", "known_error": "In our only tests with gaps over 1 eV in r²SCAN, on three oxides and TiCoSb, whose gaps reach 2.2 eV, it fell short of all 14 measured coefficients, typically by a third."}, "notes": ["BoltzTraP2 interpolated the bands from 140 k-points that symmetry leaves distinct, and misses further points near the edges by about 4 meV.", "Each mass is that of one parabolic band with as many electrons and the same conductivity or Seebeck coefficient.", "The values without an axis are for grains of all orientations side by side. In so low a symmetry the axes are the conductivity's principal ones, which are found anew at each doping and temperature.", "While one sign of carrier conducts, the coefficient depends on how the relaxation time changes with energy, and not on its length. The second set of values has scattering in proportion to the density of states, which in doped crystals missed measurements by more, nearly always falling short, and sometimes had the wrong sign.", "The highest power factor is sought among the dopings of 10¹⁷ to 10²¹ per cm³ that give the coefficient the carriers' own sign, and leave the Fermi level within 0.5 eV of the gap.", "Doping only moves the Fermi level in the static crystal's bands, which is crude at 10²¹ per cm³. Phonon drag and polarons are left out, and whether the crystal can be so doped or so heated isn't calculated.", "The remaining notes are on the crystal's structure and ground state.", "The gap in r²SCAN is typically 20 to 30% too narrow, by our tests."], "caution": "Some of these results are doubtful; see the notes after them.", "structure": {"cell": {"a": 7.716, "b": 5.446, "c": 7.712, "beta": 96.36}, "sites": [["Y", "4e", 0.1343, 0.2315, 0.3858], ["Bi", "4e", 0.3389, 0.7275, 0.1795], ["O", "4e", 0.1085, 0.5074, 0.1663], ["O", "4e", 0.1623, 0.0037, 0.112], ["O", "4e", 0.3296, 0.5941, 0.9249], ["O", "4e", 0.419, 0.0986, 0.8215]], "relaxed_in": "r²SCAN", "starting_structure": "a calculated one from the Alexandria database"}, "values": {"net_doping_per_cm3": [1e+18, 1e+19, 1e+20, 1e+21], "seebeck_coefficient_microvolt_per_K": {"300 K": [-391, -201, -65, null], "600 K": [-485, -290, -122, -39], "900 K": [-543, -347, -167, -55]}, "seebeck_coefficient_with_scattering_by_density_of_states_microvolt_per_K": {"300 K": [-339, -154, -32, null], "600 K": [-426, -232, -68, 8], "900 K": [-478, -281, -102, 2]}, "seebeck_coefficient_by_axis_microvolt_per_K": {"best conducting": {"300 K": [-394, -204, -69, null], "600 K": [-491, -296, -130, -55], "900 K": [-556, -359, -182, -75]}, "second": {"300 K": [-389, -200, -63, null], "600 K": [-481, -286, -117, -39], "900 K": [-537, -341, -162, -52]}, "third": {"300 K": [-390, -200, -62, null], "600 K": [-480, -285, -114, 25], "900 K": [-533, -336, -151, 18]}}, "conductivity_over_relaxation_time_1e18_per_ohm_m_s": {"300 K": [0.059, 0.58, 5.0, null], "600 K": [0.054, 0.53, 4.7, 26], "900 K": [0.048, 0.47, 4.3, 24]}, "conductivity_over_relaxation_time_by_axis_1e18_per_ohm_m_s": {"best conducting": {"300 K": [0.066, 0.65, 5.9, null], "600 K": [0.061, 0.61, 5.7, 41], "900 K": [0.057, 0.57, 5.3, 40]}, "second": {"300 K": [0.061, 0.6, 5.0, null], "600 K": [0.054, 0.54, 4.7, 25], "900 K": [0.047, 0.47, 4.2, 23]}, "third": {"300 K": [0.051, 0.5, 4.2, null], "600 K": [0.045, 0.45, 3.8, 11], "900 K": [0.039, 0.39, 3.4, 10]}}, "fermi_level_above_the_conduction_band_bottom_eV": {"300 K": [-0.05, 0.02, 0.15, null], "600 K": [-0.16, -0.04, 0.13, 0.49], "900 K": [-0.3, -0.12, 0.1, 0.48]}, "conductivity_mass_in_electron_masses": {"300 K": [0.47, 0.48, 0.56, null], "600 K": [0.53, 0.53, 0.6, 1.1], "900 K": [0.59, 0.6, 0.66, 1.2]}, "seebeck_mass_in_electron_masses": {"300 K": [0.45, 0.45, 0.48, null], "600 K": [0.47, 0.47, 0.49, 0.65], "900 K": [0.49, 0.49, 0.51, 0.62]}, "highest_power_factor_over_relaxation_time_1e10_W_per_m_K2_s": {"300 K": 2.6, "600 K": 7.0, "900 K": 12}, "doping_at_that_power_factor_per_cm3": {"300 K": 2e+19, "600 K": 8e+19, "900 K": 1e+20}, "seebeck_coefficient_at_that_power_factor_microvolt_per_K": {"300 K": -138, "600 K": -138, "900 K": -145}, "gap_of_these_bands_eV": 2.29}, "ground_state": {"method": "r²SCAN", "program": "dft", "energy_above_hull_meV_per_atom": 0, "magnetic_order": "none"}, "notes_on_the_results": {"notes": ["The bands are r²SCAN's, corrected by a fit to HSE06's own levels at 50 k-points. Near the edges the fit misses a point that is left out of it by about 12 meV, on average.", "The bands have a gap of 2.29 eV, against a gap of 1.42 eV in r²SCAN with spin–orbit coupling.", "Within 0.3 eV of their bottom, the conduction bands have minima at Γ (one valley). Near the valence band's top the fit misses one of HSE06's own levels by 48 meV.", "A null Seebeck coefficient at one doping is where the Fermi level would lie over 0.5 eV beyond the gap, which wasn't calculated."]}, "run_times": {"this_property": ["r²SCAN+SOC single point with band energies, 6 runs (24 atoms, 32 k-points): from 9 s (bands at 8 k-points) to 58 s (bands at 47 k-points) on 16 vCPUs, summing to 3.3 min.", "Gaussian-process model of a hybrid's correction to the bands, 4 runs: 1 to 2 s each on 4 vCPUs (Intel Xeon), summing to 7 s.", "HSE06+SOC single point with band energies, 7 runs (24 atoms, 18 k-points, bands at 6 k-points, light settings): 61 s to 3.6 min each on 32 vCPUs, summing to 15 min.", "BoltzTraP2, band interpolation and Boltzmann transport (24 atoms, 22 bands, 140 irreducible k-points): 6 s on 4 vCPUs (Intel Xeon).", "BoltzTraP2, band interpolation and search for valleys (24 atoms, 22 bands, 140 irreducible k-points): 2 s on 4 vCPUs (Intel Xeon).", "Together these used 9.1 vCPU-hours."]}}